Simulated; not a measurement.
{"formula": "Ba4B2ON4", "space_group": "Cmce", "property": "point defect", "of": {"defect": "C on N's site"}, "method": {"name": "DD-RSH-CAM supercell at one k-point, with the atoms held where r²SCAN left them after a search in PBEsol, and corrected for its size", "program": "VASP 6.6.1, with our DFT code for the band gap and the permittivities, and pydefect 0.10.1 for the correction", "known_error": "Four deep acceptors' levels were 0.4 to 1.2 eV deeper than measured."}, "notes": ["Charges from +1 to −1 were calculated, in a supercell of 66 atoms whose images lie 10.3 Å apart. There, at one mean-value k-point, away from Γ, VASP relaxed nine defect structures with PBEsol, and then, with r²SCAN, the best at each charge that the defect held. A relaxation stops, often at its first step in the second functional, once it is predicted to gain under 4 meV more in the first or 8 meV in the second, and that gain is counted. One that runs out of steps may have up to 50 meV left. The size correction (after Kumagai and Oba) uses a static permittivity of 16.3 to 18.0 by axis.", "VASP then ran DD-RSH-CAM on four of the defect's structures and on the perfect cell, with the atoms held. Those are the states that were stable in r²SCAN or might become so, and the hybrid hasn't tested any other charge. The valence-band top is the perfect cell's highest level, moved by r²SCAN's step from its k-point to the true top, and the gap of 4.9 eV is DD-RSH-CAM's by our DFT code. DD-RSH-CAM's share of exact exchange falls from 100% at short range to 24% at long range, which is the inverse of the crystal's electronic permittivity, and is half way between at 0.4 Å.", "Each charge's spin was chosen at a k-point that splits degenerate levels, and in PBEsol unless another came close there, so a higher one may be the true one. Only the nearest neighbours are listed, so longer bonds may be left out.", "In our tests on nine oxides of Zn, Cd or main-group metals, DD-RSH-CAM's gap was always wider than the measured one, by 0.7 eV on average. So this gap may be too wide, and levels may lie nearer one edge or both than is given.", "The remaining notes are on the crystal's structure and ground state.", "The gap in r²SCAN is typically 20 to 30% too narrow, by our tests."], "caution": "Some of these results are doubtful; see the notes after them.", "structure": {"cell": {"a": 15.813, "b": 7.295, "c": 7.323}, "sites": [["Ba", "8d", 0.1741, 0, 0], ["Ba", "8f", 0, 0.1936, 0.3065], ["B", "8d", 0.3623, 0, 0], ["O", "4a", 0, 0, 0], ["N", "16g", 0.1342, 0.13, 0.6289]], "relaxed_in": "r²SCAN", "starting_structure": "a measured one from the Crystallography Open Database"}, "values": {"host_band_gap_eV": 4.9, "stable_charges": [1, 0, -1], "transition_levels": [{"charges": "+1/0", "above_valence_band_eV": 1.47, "below_conduction_band_eV": 3.44}, {"charges": "0/-1", "above_valence_band_eV": 2.3, "below_conduction_band_eV": 2.6}]}, "ground_state": {"method": "r²SCAN", "program": "our DFT code", "energy_above_hull_meV_per_atom": 0, "magnetic_order": "none"}, "notes_on_the_results": {"notes": ["As the Fermi level rises through the gap, the defect's charge goes from +1 to 0, then −1. (+1/0) lies 1.47 eV above the valence-band top and 3.44 eV below the conduction-band bottom. (0/−1) lies 2.30 eV above the valence-band top and 2.60 eV below the conduction-band bottom.", "Counting from the valence-band top, the study from r²SCAN's energies, in HSE06's gap of 4.0 eV, has (+1/0) at 0.80 eV; (0/−1) at 1.70 eV. That puts (+1/0) 3.21 eV and (0/−1) 2.30 eV below HSE06's conduction-band bottom.", "At a charge of −1, it has 1 B at 1.42 Å, where N had 1 B at 1.34 Å. At a charge of 0, with one unpaired electron and 79% of the atoms' spin on one C and one N, it has 1 B at 1.44 Å, where N had 1 B at 1.34 Å. At a charge of +1, with two unpaired electrons and 81% of the atoms' spin on one C and one N, it has 1 B at 1.47 Å, where N had 1 B at 1.34 Å.", "At a charge of 0, DD-RSH-CAM leaves a force of 1.0 eV/Å, net of any in the perfect cell, on an atom, so that state might gain up to some tenths of an eV by relaxing."]}, "run_times": {"this_property": ["Our DFT code, r²SCAN DFPT permittivity and Born charges with their ground state (22 atoms, 36 k-points, further k-points of its own for the field's response): 16 s on 16 vCPUs (AMD EPYC).", "Our DFT code, RPA@r²SCAN dielectric matrix at one q-point with its ground state (22 atoms, 4 k-points, 1,762 empty bands, 150 eV screening cutoff): 59 s on 16 vCPUs (AMD EPYC).", "Our DFT code, DD-RSH-CAM single point (22 atoms, 3×3×3 k-mesh): 2.1 min on 16 vCPUs (Intel Xeon).", "Our DFT code, DD-RSH-CAM's screened stand-in single point with band energies (22 atoms, 3×3×3 k-mesh, bands at 2 k-points): 75 s on 16 vCPUs (AMD EPYC).", "Our DFT code, r²SCAN single point (22 atoms, 36 k-points): 8 s on 4 vCPUs (AMD EPYC).", "Our DFT code, HSE06 single point with band energies, 2 runs (22 atoms, 3×3×3 k-mesh): 55 s (bands at 1 k-point) and 2.9 min (bands at 2 k-points) on 16 vCPUs.", "Our DFT code, r²SCAN single point with band energies (22 atoms, 48 k-points, bands at 4 k-points): 15 s on 4 vCPUs (AMD EPYC).", "Our DFT code, r²SCAN DFPT Γ-point phonons, permittivity and Born charges with their ground state (22 atoms, 36 k-points, further k-points of its own for the field's response): 55 s on 16 vCPUs (AMD EPYC).", "pydefect, finite-size charge corrections, 17 runs: 2 to 4 s each on 4 vCPUs (AMD EPYC), summing to 43 s.", "Its runs, timed or not, include those on the perfect crystal, and the semilocal search for the defect's structures."]}}